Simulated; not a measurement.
{"formula": "Y3Mg4Rh4", "space_group": "Immm", "property": "optical response and colour of a metal", "method": {"name": "r²SCAN", "program": "dft", "known_error": "In our tests on 21 metals, its reflectance near 633 nm missed the measured one by 4 percentage points in the median, but by 19 to 28 in copper, TiN and AuAl₂, and in an earlier test by 38 in VN."}, "notes": ["The spectrum is that of independent particles, without local fields or spin–orbit coupling. The free electrons' damping isn't calculated, but taken as 0.1 eV. The transitions between bands are smeared by 0.1 eV, and their lifetimes, which would smooth peaks and dips, are left out.", "A reflectance is a flat surface's at normal incidence, and the colour is that of its mirror reflection in daylight. They and ε are means over polarisations. The film is free-standing and has that mean ε, and the sunlight is AM1.5G. The sphere is far smaller than the wavelength, and a value for a range is a mean over photon energy.", "The lowest plasmon is taken as the first energy at which ε₁ rises through zero with an ε₂ under 2, or under 5 if that zero is sharp. The strongest peak of energy loss can lie far higher. Over 8 eV ε₁ often grazes zero, so the plasmon can be many eV wide, and another zero could have counted. Its energy hasn't been tested against measurement."], "values": {"unscreened_plasma_energy_of_free_electrons_eV": 3.5, "least_unscreened_plasma_energy_over_polarisations_eV": 3.13, "polarisation_of_plasmon_and_onset": "along b", "lowest_plasmon_eV": 8.75, "interband_onset_eV": null, "reflectance_percent": {"450 nm": 56, "550 nm": 63, "633 nm": 65, "650 nm": 64}, "permittivity_at_633_nm": {"ε1": -9.4, "ε2": 23}, "interband_ε2": {"0.5 eV": 82, "0.75 eV": 55, "1 eV": 42, "1.25 eV": 31, "1.5 eV": 28, "2 eV": 22, "3 eV": 11, "5 eV": 4.9}, "plasmonic_quality_−ε1/ε2_at_633_nm": 0.41, "colour_CIELAB": {"L*": 83, "a*": 1, "b*": 5, "C*": 6}, "sunlight_absorbed_by_an_opaque_piece_percent": 36, "daylight_through_a_10_nm_film_percent": 24, "width_of_hyperbolic_range_eV": 0.0, "absorption_of_a_small_sphere_in_water_um2_per_um3": {"400 to 700 nm": 18, "700 to 1350 nm": 4.7}, "mean_interband_ε2_from_800_to_2500_nm": 44}, "structure": {"cell": {"a": 3.857, "b": 7.903, "c": 14.445}, "sites": [["Y", "2a", 0, 0, 0], ["Y", "4j", 0.5, 0, 0.387], ["Mg", "8l", 0, 0.3114, 0.3269], ["Rh", "4h", 0, 0.1958, 0.5], ["Rh", "4i", 0, 0, 0.2418]], "relaxed_in": "r²SCAN", "starting_structure": "a calculated one from the Alexandria database"}, "ground_state": {"method": "r²SCAN", "program": "dft", "energy_above_hull_meV_per_atom": 80, "magnetic_order": "none"}, "notes_on_the_results": {"notes": ["The free electrons' plasma energy is 3.50 eV (3.4 along a, 3.9 along b and 3.1 along c). The plasmon is given for light polarised along b, where the crystal conducts best. With the transitions between bands, the lowest plasmon lies at 8.75 eV, where that polarisation's ε₁ rises through zero and ε₂, with the free electrons' part, is 1.8.", "For light polarised along b, the ε₂ of the transitions between bands is already over 1 at 0.3 eV, the lowest energy that is looked at, so no onset is given. A clear window, in which it stays under 1 just above the plasmon, is looked for only where the plasmon lies under 5 eV.", "At 633 nm, depending on the polarisation, it reflects 66% along a, 65% along b and 63% along c, a contrast of 2 points by the unrounded values.", "The absorption of a small sphere of it in water has no strong, clear peak between 0.5 and 5 eV, but rises to 107 μm² per μm³ by 5 eV. The sphere's plasmon needs ε₁ near −3.5 and a small ε₂."]}, "run_times": {"this_property": ["r²SCAN single point with independent-particle optics (11 atoms, 288 k-points, 144-point k-mesh for the optics, 171 bands, k·p interpolation between the k-points): 73 s on 4 vCPUs (Intel Xeon)."]}}